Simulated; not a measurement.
{"title": "Surface group's replacement, on hydroxylated bixbyite In₂O₃(111), with 3.4 bridging OH per nm²: N₂H₄ replaces a surface OH with NHNH₂, releasing H₂O", "sort": "surface group's replacement", "process": "Steps of this sort occur in a surface's treatment before or during atomic layer deposition. These molecules and this surface are one of many combinations that were calculated for comparison, and need not be a working process.", "equation": "OH* + N₂H₄ → NHNH₂* + H₂O", "notation": "A star marks what is bound to the surface.", "surface": "hydroxylated bixbyite In₂O₃(111), with 3.4 bridging OH per nm²", "molecules": ["N₂H₄, hydrazine", "H₂O, water"], "series": [{"series": "on several surfaces: N₂H₄ replaces a surface OH with NHNH₂, releasing H₂O", "what_changes": "the surface", "here": "hydroxylated bixbyite In₂O₃(111), with 3.4 bridging OH per nm²"}, {"series": "on hydroxylated bixbyite In₂O₃(111), with 3.4 bridging OH per nm²: HY replaces a surface OH with Y, releasing H₂O", "what_changes": "the molecule HY", "here": "N₂H₄"}], "method": {"slab": "The slab was cut from the bulk crystal, with 3 trilayers, of which the lowest is held. Water was split on it, at places that were sought with the learned potential PET-MAD and ranked in r²SCAN+rVV10. Its back has the same ending, which is held too. The cell has r²SCAN+rVV10's own lattice constants. For this record DFT relaxed all but the 49 held atoms of the slab's 138 (In₄₈H₁₂O₇₈), in a periodic cell of 14.32 by 14.32 Å at 120° (1.78 nm²) that is 25 Å high.", "dft": "Plane-wave PAW DFT in our DFT code, with a cutoff of 540 eV (around which the plane waves fade out), the Γ point alone, Gaussian smearing of 0.01 eV and a dipole correction. Each gas is one molecule in a box, at the same cutoff. Structures were converged on r²SCAN+rVV10's own forces, to 0.03 eV/Å unless a doubt says otherwise, by our optimiser, in which a learned potential only chooses the next point. Each energy is then a single point with a search for lower electronic states, magnetic ones included. The values in HSE06-D3(BJ), rev-vdW-DF2, RPBE and ωB97M-V are such single points on r²SCAN+rVV10's structures, and not those methods' own minima or saddles. RPBE has no dispersion term, so can put a state that dispersion binds, as it does a large adsorbed molecule, far too high.", "search": "Paths were searched with the potential PET-MAD (PET-MAD-S 1.6, learned from r²SCAN without spin), with D3(BJ) added. From 4 choices of reacting atoms it relaxed 215 poses with the bonds half made, tried to climb from 32 of them to saddles, and drove the bonds from 20 other starts, and found 8 paths, repeats included. The choices were of these sorts: in place of an OH bonded to two In, with the molecule's hydrogen going straight to the OH; in place of an OH bonded to two In, with the molecule's proton passed on by an OH bonded to three In. A second learned potential made 146 further searches for saddles and relaxed 200 poses of the adsorbed gas. 5 of the lowest paths were then tried in DFT. The record gives one that runs downhill from the gas if there is one, and otherwise the lowest, preferring those without side reactions. Each saddle has a negative curvature in DFT, and was followed down on both sides. A lower path, or another reaction altogether, may exist. Any barrier between the gas and the path's start wasn't searched for in DFT.", "zero_point_terms": "They are harmonic, from the vibrations of 20 atoms at and around the reacting bonds, with all the others held. Each is for r²SCAN+rVV10's own states, and needn't suit a method whose value is between others.", "warnings": "The optimiser's points go through the program's interface for dynamics, which can warn of a trajectory's energy whenever the search jumps to an unrelated structure. A real change of electronic state at a given structure shows against its single point, and is then listed as a doubt."}, "known_errors": ["This sort of step hasn't been checked against measurements. Where 17 of our saddles' energies from the gas were set against experiments, mostly for small molecules on silicon and metals, r²SCAN+rVV10 was off by 0.38 eV on average (70% of their mean size), and too low in 16. On the same structures the error was 0.30 eV (55%) in rev-vdW-DF2, 0.28 eV (51%) in RPBE.", "In 97 random steps of this kind, searched with one potential, a second search with twice the tries found a path more than 0.1 eV lower, or one with no barrier, in 16, where barriers averaged 0.9 eV. Three slower ones hadn't ended, and neither search can find a mechanism that wasn't among its routes.", "On our structures, mostly of non-metals, VASP's single points repeated 133 of r²SCAN+rVV10's barriers to 0.008 eV on average (1% of their mean size), and 159 reaction energies to 0.012 eV (1%). A finer k-mesh moved such values by under 0.01 eV on average (under 1%), and by 0.17 eV at most.", "Energies are electronic ones, extrapolated to no smearing, with no zero-point, thermal or entropy terms and no spin–orbit coupling. They hold for this slab and coverage, and the slab's size wasn't varied for this case."], "doubts": ["Some of these results are doubtful; see the notes after them."], "reacting_bonds": {"site_and_mechanism": "in place of an OH bonded to two In, with the molecule's hydrogen going straight to the OH", "bonds_to_form": ["H141–O130", "In115–N139"], "bonds_to_break": ["N139–H141"], "bonds_free_to_break_or_stay": ["In109–O130", "In115–O130"]}, "outcome": "Two saddles were found on the path. The path's largest rise is from the adsorbed complex to the products apart.", "values": [{"quantity": "barrier", "definition": "The energy of saddle 2 less that of the adsorbed complex. It's the path's largest rise from a minimum to a later saddle. The path itself starts 0.37 eV above the latter, and no barrier between those two was calculated.", "eV": {"r²SCAN+rVV10": 0.88, "HSE06-D3(BJ)": 0.79, "rev-vdW-DF2": 0.83, "RPBE": 0.73, "ωB97M-V": 0.87}, "agreement": "The slab's 4 methods with dispersion span 0.09 eV, or 10% of r²SCAN+rVV10's value.", "zero_point_term_to_add_eV": {"r²SCAN+rVV10": -0.05}}, {"quantity": "saddle's energy from the gas", "definition": "The energy of saddle 2 less that of the reactants apart. It's negative where the saddle lies below the gas's level.", "eV": {"r²SCAN+rVV10": -0.57, "HSE06-D3(BJ)": -0.56, "rev-vdW-DF2": -0.43, "RPBE": 0.21, "ωB97M-V": -0.5}, "agreement": "The slab's 4 methods with dispersion agree on the sign, and span 0.14 eV, or 25% of r²SCAN+rVV10's value. RPBE, without dispersion, has the opposite sign to r²SCAN+rVV10.", "zero_point_term_to_add_eV": {"r²SCAN+rVV10": 0.04}}, {"quantity": "reverse barrier", "definition": "The energy of saddle 2 less that of the path's end. It's the largest such rise on the way back from the path's end.", "eV": {"r²SCAN+rVV10": 0.46, "HSE06-D3(BJ)": 0.44, "rev-vdW-DF2": 0.45, "RPBE": 0.37, "ωB97M-V": 0.46}, "agreement": "The slab's 4 methods with dispersion span 0.02 eV, or 4% of r²SCAN+rVV10's value.", "zero_point_term_to_add_eV": {"r²SCAN+rVV10": -0.03}}, {"quantity": "largest rise", "definition": "Each method's own largest rise from one state to a later one, between the reactants and the products, among the states that it calculated. In r²SCAN+rVV10 it's from the adsorbed complex to the products apart.", "eV": {"r²SCAN+rVV10": 1.13, "HSE06-D3(BJ)": 1.0, "rev-vdW-DF2": 0.97, "RPBE": 0.73, "ωB97M-V": 1.07}, "agreement": "The slab's 4 methods with dispersion span 0.16 eV, or 14% of r²SCAN+rVV10's value.", "zero_point_term_to_add_eV": {"r²SCAN+rVV10": -0.13}}, {"quantity": "adsorption energy", "definition": "The energy of the adsorbed complex less that of the reactants apart. It's negative where the gas binds, before it reacts. Only places near the reacting sites were searched.", "eV": {"r²SCAN+rVV10": -1.46, "HSE06-D3(BJ)": -1.35, "rev-vdW-DF2": -1.27, "RPBE": -0.52, "ωB97M-V": -1.38}, "agreement": "The slab's 4 methods with dispersion agree on the sign, and span 0.19 eV, or 13% of r²SCAN+rVV10's value. RPBE, without dispersion, has the same sign as r²SCAN+rVV10.", "zero_point_term_to_add_eV": {"r²SCAN+rVV10": 0.1}}, {"quantity": "reaction energy", "definition": "The energy of the products apart less that of the reactants apart. It's negative where the step releases energy. The surface after was relaxed from this path's end, and may not be in its lowest form.", "eV": {"r²SCAN+rVV10": -0.32, "HSE06-D3(BJ)": -0.35, "rev-vdW-DF2": -0.29, "RPBE": 0.04, "ωB97M-V": -0.31}, "agreement": "The slab's 4 methods with dispersion agree on the sign, and span 0.06 eV, or 19% of r²SCAN+rVV10's value. RPBE, without dispersion, has the opposite sign to r²SCAN+rVV10.", "zero_point_term_to_add_eV": {"r²SCAN+rVV10": -0.03}}, {"quantity": "reaction energy before anything leaves", "definition": "The energy of the path's end less that of the reactants apart.", "eV": {"r²SCAN+rVV10": -1.03, "HSE06-D3(BJ)": -1.0, "rev-vdW-DF2": -0.88, "RPBE": -0.16, "ωB97M-V": -0.97}, "agreement": "The slab's 4 methods with dispersion agree on the sign, and span 0.15 eV, or 15% of r²SCAN+rVV10's value. RPBE, without dispersion, has the same sign as r²SCAN+rVV10.", "zero_point_term_to_add_eV": {"r²SCAN+rVV10": 0.08}}, {"quantity": "desorption energy of what leaves", "definition": "The energy of the products apart less that of the path's end. It includes the surface's relaxation afterwards, and no barrier to it was searched for.", "eV": {"r²SCAN+rVV10": 0.71, "HSE06-D3(BJ)": 0.65, "rev-vdW-DF2": 0.59, "RPBE": 0.21, "ωB97M-V": 0.66}, "agreement": "The slab's 4 methods with dispersion agree on the sign, and span 0.12 eV, or 17% of r²SCAN+rVV10's value. RPBE, without dispersion, has the same sign as r²SCAN+rVV10.", "zero_point_term_to_add_eV": {"r²SCAN+rVV10": -0.11}}], "rate_constants": {"about": "log₁₀ of rates in s⁻¹ over one saddle at one site, by harmonic transition-state theory. Each takes its method's energies, and r²SCAN+rVV10's quantum vibrations of the atoms that the zero-point terms cover, with those under 50 cm⁻¹ raised to that. The spread is that of the methods with dispersion. It isn't the whole error, since tunnelling, other paths, anharmonic motion and the other atoms' entropy are left out. None is given where a barrier is too low for the theory, or from a molecule that the method binds by under 3kT. They haven't been checked against measurements, and aren't rates of growth or etching.", "tables": [{"of": "From the gas over saddle 2. It's for a free site and an ideal gas at 1 Torr, and holds while adsorbed molecules mostly desorb again. None is given where they would mostly fill the site. The products lie above this saddle, so the whole step can be far slower.", "rates": [{"celsius": 300, "log10_per_second": {"r²SCAN+rVV10": null, "HSE06-D3(BJ)": null, "rev-vdW-DF2": 4.8, "RPBE": -0.9, "ωB97M-V": null}}, {"celsius": 400, "log10_per_second": {"r²SCAN+rVV10": null, "HSE06-D3(BJ)": null, "rev-vdW-DF2": 4.3, "RPBE": -0.5, "ωB97M-V": 4.9}}]}, {"of": "From the adsorbed complex over saddle 2. The molecule can desorb instead, so this doesn't rank gases by how readily they react. The products lie above this saddle, so the whole step can be far slower.", "rates": [{"celsius": 100, "log10_per_second": {"r²SCAN+rVV10": 2.0, "HSE06-D3(BJ)": 3.2, "rev-vdW-DF2": 2.6, "RPBE": 4.0, "ωB97M-V": 2.1}, "spread_in_decades": 1.2}, {"celsius": 200, "log10_per_second": {"r²SCAN+rVV10": 4.4, "HSE06-D3(BJ)": 5.4, "rev-vdW-DF2": 4.9, "RPBE": 6.0, "ωB97M-V": 4.5}, "spread_in_decades": 1.0}, {"celsius": 300, "log10_per_second": {"r²SCAN+rVV10": 6.0, "HSE06-D3(BJ)": 6.8, "rev-vdW-DF2": 6.5, "RPBE": 7.3, "ωB97M-V": 6.1}, "spread_in_decades": 0.8}, {"celsius": 400, "log10_per_second": {"r²SCAN+rVV10": 7.1, "HSE06-D3(BJ)": 7.8, "rev-vdW-DF2": 7.5, "RPBE": 8.3, "ωB97M-V": 7.2}, "spread_in_decades": 0.7}]}, {"of": "Backwards from the path's end over saddle 2. The molecule can desorb instead, so this doesn't rank gases by how readily they react.", "rates": [{"celsius": 100, "log10_per_second": {"r²SCAN+rVV10": 7.1, "HSE06-D3(BJ)": 7.4, "rev-vdW-DF2": 7.3, "RPBE": null, "ωB97M-V": 7.1}, "spread_in_decades": 0.3}, {"celsius": 200, "log10_per_second": {"r²SCAN+rVV10": 8.4, "HSE06-D3(BJ)": 8.6, "rev-vdW-DF2": 8.6, "RPBE": null, "ωB97M-V": 8.4}, "spread_in_decades": 0.2}, {"celsius": 300, "log10_per_second": {"r²SCAN+rVV10": 9.3, "HSE06-D3(BJ)": 9.4, "rev-vdW-DF2": 9.4, "RPBE": null, "ωB97M-V": 9.2}, "spread_in_decades": 0.2}, {"celsius": 400, "log10_per_second": {"r²SCAN+rVV10": 9.8, "HSE06-D3(BJ)": 10.0, "rev-vdW-DF2": 9.9, "RPBE": null, "ωB97M-V": 9.8}, "spread_in_decades": 0.2}]}]}, "notes": ["A separate search over sites and conformers found no product of this equation alone that lies more than 0.05 eV below this path's."], "states": {"about": "All of these are r²SCAN+rVV10's, unless a key names another method. An atom's number is its place in the cell, and a bonded neighbour is any atom within about 1.3 times the sum of the covalent radii, which at a saddle can be a mere contact. Energies count from the surface before the step, with any arriving gas far away. An imaginary wavenumber is from DFT's curvature along a direction that the optimiser's model gave, so its size is a lower limit. Stiff vibrations are the harmonic ones above 1300 cm⁻¹, of the atoms around the reacting bonds alone. A slab's gap and edges are those of the whole thin slab at its k-points, surface states and underside included, so they aren't the material's own. Where a molecule has no bound empty level, its LUMO is a state of its box. The dipole is the whole cell's, and is positive where its positive end is on top.", "in_order": [{"state": "the surface before the step", "is": "a minimum", "lengths_Å": {"In109–O130": 2.29, "In115–O130": 2.25}, "stiff_vibrations_per_cm": [3814, 3832], "bonded_neighbours_Å": {"In109": "O118 2.16, O95 2.17, O122 2.21, O84 2.24, O99 2.27, O130 2.29", "In115": "O95 2.09, O96 2.15, O124 2.17, O130 2.25, O92 2.28, O128 2.31", "O130": "H138 0.96, In115 2.25, In109 2.29"}, "bader_charges_e": {"In109": 1.97, "In115": 1.97, "O130": -1.25}, "gap_eV": {"r²SCAN+rVV10": 1.77, "HSE06-D3(BJ)": 2.74}, "band_edges_from_the_vacuum_eV": {"r²SCAN+rVV10": {"highest_filled": -5.76, "lowest_empty": -4.0}, "HSE06-D3(BJ)": {"highest_filled": -6.43, "lowest_empty": -3.69}}, "dipole_e_Å": 0.02}, {"state": "the arriving gas", "is": "a molecule of N₂H₄", "lengths_Å": {"N139–H141": 1.02}, "stiff_vibrations_per_cm": [1304, 1337, 1673, 1687, 3441, 3454, 3547, 3553], "bonded_neighbours_Å": {"N139": "H142 1.01, H141 1.02, N140 1.43", "H141": "N139 1.02"}, "bader_charges_e": {"N139": -0.69, "H141": 0.33}, "homo_lumo_gap_eV": {"r²SCAN+rVV10": 5.77, "HSE06-D3(BJ)": 6.32}}, {"state": "the adsorbed complex", "is": "a minimum off the path, the lowest that was found with the gas whole, which may lie at another site", "energy_eV": -1.46, "lengths_Å": {"N139–H141": 1.04, "N139–In102": 2.41, "N140–In103": 2.53}, "bonded_neighbours_Å": {"In102": "O100 2.12, O118 2.12, O99 2.20, O78 2.22, O98 2.25, N139 2.41", "In103": "O101 2.10, O120 2.11, O100 2.21, O79 2.23, O97 2.27, N140 2.53", "N139": "H142 1.02, H141 1.04, N140 1.45, In102 2.41", "N140": "H144 1.02, H143 1.02, N139 1.45, In103 2.53", "H141": "N139 1.04"}, "bader_charges_e": {"In102": 1.93, "In103": 1.92, "N139": -0.77, "N140": -0.72, "H141": 0.47, "sum over the atoms from the gas": 0.12}, "gap_eV": {"r²SCAN+rVV10": 1.79, "HSE06-D3(BJ)": 2.76}, "dipole_e_Å": 0.47, "other_bonds_since_the_reactants": "In102–N139 and In103–N140 formed"}, {"state": "the path's start", "is": "a minimum", "energy_eV": -1.09, "lengths_Å": {"H141–O130": 1.86, "In115–N139": 4.46, "N139–H141": 1.03, "In109–O130": 2.33, "In115–O130": 2.29}, "other_bonds_since_the_reactants": "In104–N140 formed"}, {"state": "saddle 1", "is": "a saddle", "energy_eV": -0.82, "lengths_Å": {"H141–O130": 1.61, "In115–N139": 3.22, "N139–H141": 1.05, "In109–O130": 2.1, "In115–O130": 3.61}, "angles_deg": {"N139–H141–O130": 161, "In109–O130–H141": 126, "In115–O130–H141": 58, "H141–N139–In115": 74, "O130–In115–N139": 45}, "imaginary_wavenumber_per_cm": 49, "bonded_neighbours_Å": {"In109": "O130 2.10, O118 2.14, O95 2.20, O84 2.23, O122 2.23, O99 2.29", "In115": "O95 2.07, O96 2.12, O124 2.16, O92 2.17, O128 2.25", "O130": "H138 0.96, In109 2.10", "N139": "H142 1.02, H141 1.05, N140 1.45", "H141": "N139 1.05"}, "bader_charges_e": {"In109": 1.97, "In115": 1.92, "O130": -1.25, "N139": -0.78, "H141": 0.5}, "gap_eV": {"r²SCAN+rVV10": 1.78, "HSE06-D3(BJ)": 2.74}, "dipole_e_Å": 0.21, "other_bonds_since_the_reactants": "In104–N140 formed"}, {"state": "intermediate 1", "is": "a minimum", "energy_eV": -1.15, "lengths_Å": {"H141–O130": 1.44, "In115–N139": 2.3, "N139–H141": 1.1, "In109–O130": 2.13, "In115–O130": 3.9}, "other_bonds_since_the_reactants": "In104–N140 formed"}, {"state": "saddle 2", "is": "a saddle", "energy_eV": -0.57, "lengths_Å": {"H141–O130": 0.96, "In115–N139": 2.26, "N139–H141": 2.17, "In109–O130": 2.96, "In115–O130": 4.89}, "angles_deg": {"N139–H141–O130": 156, "In109–O130–H141": 71, "In115–O130–H141": 29, "H141–N139–In115": 134, "O130–In115–N139": 28}, "imaginary_wavenumber_per_cm": 76, "bonded_neighbours_Å": {"In109": "O118 2.13, O95 2.15, O84 2.22, O99 2.24, O122 2.24", "In115": "O95 2.11, O96 2.14, O124 2.18, O92 2.25, O128 2.37, N139 2.26", "O130": "H141 0.96, H138 0.98", "N139": "H142 1.02, N140 1.46, In115 2.26", "H141": "O130 0.96"}, "bader_charges_e": {"In109": 1.93, "In115": 1.92, "O130": -1.2, "N139": -0.83, "H141": 0.56}, "gap_eV": {"r²SCAN+rVV10": 1.79, "HSE06-D3(BJ)": 2.76}, "dipole_e_Å": -0.01, "other_bonds_since_the_reactants": "In104–N140 formed"}, {"state": "the path's end", "is": "a minimum", "energy_eV": -1.03, "lengths_Å": {"H141–O130": 0.98, "In115–N139": 2.3, "N139–H141": 3.48, "In109–O130": 2.84, "In115–O130": 5.05}, "bonded_neighbours_Å": {"In109": "O95 2.17, O118 2.20, O84 2.24, O99 2.25, O122 2.26, N139 2.39", "In115": "O95 2.10, O96 2.15, O124 2.18, O92 2.26, O128 2.34, N139 2.30", "O130": "H141 0.98, H138 0.98", "N139": "H142 1.02, N140 1.46, In115 2.30, In109 2.39", "H141": "O130 0.98"}, "bader_charges_e": {"In109": 1.92, "In115": 1.93, "O130": -1.23, "N139": -0.84, "H141": 0.6}, "gap_eV": {"r²SCAN+rVV10": 1.78, "HSE06-D3(BJ)": 2.74}, "dipole_e_Å": 0.03, "other_bonds_since_the_reactants": "In104–N140 and In109–N139 formed"}, {"state": "the surface after the step", "is": "a minimum", "lengths_Å": {"In115–N139": 2.35}, "stiff_vibrations_per_cm": [1388, 1630, 3395, 3408, 3483, 3812], "bonded_neighbours_Å": {"In109": "O118 2.16, O95 2.17, O122 2.21, O84 2.22, O99 2.27, N139 2.41", "In115": "O95 2.09, O96 2.14, O124 2.18, O92 2.26, O128 2.34, N139 2.35", "N139": "H142 1.02, N140 1.46, In115 2.35, In109 2.41"}, "bader_charges_e": {"In109": 1.92, "In115": 1.93, "N139": -0.83}, "gap_eV": {"r²SCAN+rVV10": 1.78, "HSE06-D3(BJ)": 2.75}, "band_edges_from_the_vacuum_eV": {"r²SCAN+rVV10": {"highest_filled": -5.48, "lowest_empty": -3.7}, "HSE06-D3(BJ)": {"highest_filled": -6.14, "lowest_empty": -3.39}}, "dipole_e_Å": 0.3, "other_bonds_since_the_reactants": "In104–N140 and In109–N139 formed"}, {"state": "the leaving gas", "is": "a molecule of H₂O", "lengths_Å": {"H141–O130": 0.96}, "stiff_vibrations_per_cm": [1642, 3811, 3913], "bonded_neighbours_Å": {"O130": "H138 0.96, H141 0.96", "H141": "O130 0.96"}, "bader_charges_e": {"O130": -1.13, "H141": 0.57}, "homo_lumo_gap_eV": {"r²SCAN+rVV10": 7.22, "HSE06-D3(BJ)": 7.97}}]}, "structures": {"about": "Positions in Å of the reacting groups and the atoms that hold them, with the vacuum along +z. The slab is periodic in its plane, so two bonded atoms may be printed a cell apart. The minima and saddles are r²SCAN+rVV10's.", "the path's start": "O84 6.87 0.06 12.11; O92 12.65 0.94 13.31; O95 9.14 0.85 13.44; O96 10.75 -1.77 13.55; O99 7.53 -2.15 13.78; In104 9.25 -3.35 14.05; In109 7.32 0.02 14.29; In115 10.84 0.18 14.45; O118 5.37 -0.77 14.78; O122 7.07 2.12 14.90; O124 10.89 2.27 15.05; O128 12.63 -0.93 15.41; O130 9.06 -0.32 15.81; H138 8.99 0.34 16.50; N139 9.07 -2.80 17.26; N140 8.57 -3.71 16.27; H141 9.00 -1.86 16.86; H142 8.48 -2.85 18.09; H143 7.56 -3.81 16.30; H144 8.99 -4.63 16.43", "saddle 1": "O84 6.87 0.08 12.16; O92 12.73 0.96 13.25; O95 9.12 0.75 13.61; O96 10.77 -1.75 13.50; O99 7.48 -2.17 13.79; In104 9.25 -3.29 14.04; In109 7.18 0.03 14.36; In115 10.99 0.20 14.31; O118 5.26 -0.82 14.77; O122 7.02 2.20 14.86; O124 10.94 2.24 15.00; O128 12.67 -0.89 15.34; O130 7.99 -0.18 16.28; H138 7.68 0.60 16.76; N139 10.08 -1.69 16.75; N140 9.35 -2.88 16.36; H141 9.35 -0.94 16.66; H142 10.30 -1.76 17.74; H143 8.48 -2.95 16.90; H144 9.95 -3.68 16.53", "saddle 2": "O84 6.86 0.06 12.12; O92 12.65 0.93 13.32; O95 9.08 0.82 13.54; O96 10.82 -1.74 13.47; O99 7.50 -2.16 13.79; In104 9.28 -3.27 14.04; In109 7.25 0.00 14.31; In115 10.86 0.16 14.45; O118 5.32 -0.80 14.74; O122 7.03 2.14 14.93; O124 10.89 2.27 15.03; O128 12.70 -0.99 15.40; O130 6.83 0.56 17.19; H138 6.81 1.35 16.60; N139 9.36 -0.65 15.93; N140 9.38 -2.10 16.10; H141 7.72 0.23 17.05; H142 9.56 -0.26 16.85; H143 8.64 -2.38 16.74; H144 10.26 -2.43 16.50", "the path's end": "O84 6.88 0.06 12.15; O92 12.65 0.94 13.31; O95 9.13 0.87 13.49; O96 10.80 -1.75 13.48; O99 7.47 -2.20 13.75; In104 9.27 -3.29 14.04; In109 7.34 -0.03 14.33; In115 10.86 0.17 14.45; O118 5.34 -0.80 14.80; O122 7.05 2.12 14.94; O124 10.90 2.27 15.04; O128 12.67 -0.97 15.41; O130 6.52 0.31 17.03; H138 6.62 1.19 16.61; N139 9.15 -0.63 15.76; N140 9.18 -2.06 16.07; H141 5.80 -0.10 16.52; H142 8.98 -0.15 16.65; H143 8.35 -2.29 16.61; H144 9.99 -2.30 16.64"}, "notes_on_the_results": {"doubts": ["In the adsorbed complex, from which the barrier counts, the gas is bonded to In102 and In103 and not to the reacting site. By the saddle that hold has given way to In104–N140, and the value includes that change."]}, "run_times": ["search for the step's paths with the learned potential PET-MAD and D3(BJ) (144 atoms): 10,584 s on 16 vCPUs (AMD EPYC).", "first guesses at the step's saddles with the learned potential PET-MAD and D3(BJ) (144 atoms): 386 s on 16 vCPUs (Intel Xeon).", "searches for saddles and their ends with a learned potential, and not DFT, 3 runs (144 atoms): 19 to 237 s each on one shared H100.", "turning groups about their bonds, with no energies: 2 s on 4 vCPUs (Intel Xeon).", "relaxations with a learned potential, and not DFT, 2 runs (141 to 144 atoms): 35 to 41 s each on one shared H100.", "checks of the proposed structures with the learned potential PET-MAD and D3(BJ), 2 runs (144 atoms): 36 to 350 s each on 8 vCPUs (AMD EPYC).", "r²SCAN+rVV10 relaxation in our DFT code, with the learned potential PET-MAD choosing the steps, 11 runs (138 to 144 atoms): 48 to 176 s each on 16 vCPUs (AMD EPYC, Intel Xeon).", "r²SCAN+rVV10 single point in our DFT code, with a search for lower electronic states, 16 runs (138 to 144 atoms): 71 to 341 s each on 16 vCPUs (AMD EPYC, AMD EPYC 9755, Intel Xeon, Intel Xeon 6975P-C, Intel Xeon Platinum 8488C).", "r²SCAN+rVV10 relaxation of a molecule in our DFT code, with the learned potential PET-MAD choosing the steps, 2 runs (3 to 6 atoms): 18 to 19 s each on 8 vCPUs (AMD EPYC).", "r²SCAN+rVV10 single point of a molecule in our DFT code, with a search for lower electronic states, 2 runs (3 to 6 atoms): 15 to 17 s each on 8 vCPUs (AMD EPYC, AMD EPYC 9755).", "r²SCAN+rVV10 search for saddles and their ends in our DFT code, with the learned potential PET-MAD choosing the steps (144 atoms): 2,588 s on 16 vCPUs (AMD EPYC).", "search for the lowest product with the learned potential PET-MAD and D3(BJ) (144 atoms): 469 s on 16 vCPUs (AMD EPYC).", "rev-vdW-DF2 single point of a molecule in our DFT code, with a search for lower electronic states, 2 runs (3 to 6 atoms): 13 to 17 s each on 8 vCPUs (AMD EPYC).", "RPBE single point of a molecule in our DFT code, with a search for lower electronic states, 2 runs (3 to 6 atoms): 9 to 12 s each on 8 vCPUs (AMD EPYC).", "HSE06-D3(BJ) single point of a molecule in our DFT code, with a search for lower electronic states, 2 runs (3 to 6 atoms): 14 to 21 s each on 8 vCPUs (AMD EPYC).", "ωB97M-V single point of a molecule in our DFT code, with a search for lower electronic states, 2 runs (3 to 6 atoms): 39 to 62 s each on 8 vCPUs (AMD EPYC).", "rev-vdW-DF2 single point in our DFT code, with a search for lower electronic states (138 atoms): 287 s on 16 vCPUs (Intel Xeon).", "RPBE single point in our DFT code, with a search for lower electronic states (138 atoms): 46 s on 16 vCPUs (Intel Xeon).", "HSE06-D3(BJ) single point in our DFT code, with a search for lower electronic states (138 atoms): 18 s on one H100.", "ωB97M-V single point in our DFT code, with a search for lower electronic states (138 atoms): 41 s on one H100.", "rev-vdW-DF2 single points on 5 structures in our DFT code, with a search for lower electronic states (144 atoms): 921 s on 16 vCPUs (Intel Xeon).", "RPBE single points on 5 structures in our DFT code, with a search for lower electronic states (144 atoms): 234 s on 16 vCPUs (AMD EPYC).", "HSE06-D3(BJ) single points on 5 structures in our DFT code, with a search for lower electronic states (144 atoms): 80 s on one H100.", "ωB97M-V single points on 5 structures in our DFT code, with a search for lower electronic states (144 atoms): 191 s on one H100.", "r²SCAN+rVV10 force constants by finite differences in our DFT code, 6 runs (138 to 144 atoms): 1,070 to 3,050 s each on 16 vCPUs (AMD EPYC, Intel Xeon).", "r²SCAN+rVV10 force constants by finite differences in our DFT code, 2 runs (3 to 6 atoms): 41 to 100 s each on 8 vCPUs (AMD EPYC)."]}